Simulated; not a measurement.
{"formula": "PdCrTe4", "space_group": "P2/m", "property": "band gap", "method": {"name": "HSE06, without phonons or spin–orbit coupling", "program": "dft", "known_error": "In our tests HSE06 left no gap in two magnets that are measured to have one of about 1 eV or more."}, "notes": ["The calculation keeps the crystal's symmetry, so it could miss a gap that needs orbitals or charges to order, or atoms to pair.", "The remaining notes are on the crystal's structure and ground state.", "r²SCAN+rVV10 can give a metal moments that are too large, or that the real one lacks, and can choose the wrong order."], "values": {"band_gap_eV": 0.0}, "structure": {"cell": {"a": 5.559, "b": 4.017, "c": 6.85, "beta": 90.1}, "sites": [["Pd", "1a", 0, 0, 0], ["Cr", "1f", 0, 0.5, 0.5], ["Te", "2m", 0.2645, 0, 0.6614], ["Te", "2n", 0.2477, 0.5, 0.1637]], "relaxed_in": "r²SCAN+rVV10", "starting_structure": "a calculated one, made by putting other elements into a structure from the Materials Project or the Crystallography Open Database and relaxing it with the learned potential PET-OMat"}, "ground_state": {"method": "r²SCAN+rVV10", "program": "dft", "energy_above_hull_meV_per_atom": 14, "band_gap_eV": 0.0, "band_gap_with_spin_orbit_eV": 0.0, "magnetic_order": "antiferromagnetic"}, "run_times": {"this_property": ["HSE06 single point with band energies, 2 runs (12 atoms, 48 k-points, bands at 9 k-points, spin-polarised): 94 s to 1.9 min each on 16 vCPUs (AMD EPYC).", "PBEsol+U single point, 6 runs (12 atoms, 12 k-points, spin-polarised): 11 to 23 s each on 4 vCPUs, summing to 83 s.", "PBEsol+U search for the lowest filling of the orbitals (12 atoms, 12 k-points, spin-polarised, light settings): 10 s on 4 vCPUs (AMD EPYC).", "Together these used 61 vCPU-minutes."]}}